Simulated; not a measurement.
{"step": "Ru(chd)(CO)3* → Ru(CO)3* + chd*", "covered_by": "NH*, 12 in the cell, or 7.5 a nm²", "abbreviations": {"chd": "1,3-cyclohexadiene, C6H8"}, "face": "Ru(0001)", "about": "Part of a network of reactions for the thermal atomic layer deposition of Ru on itself. The slab was cut from the crystal at rev-vdW-DF2's lattice (a = 2.711, c = 4.276 Å), and is 6.4 Å thick, with its lowest 50% of atoms held. In rev-vdW-DF2's tests of this slab with Cl, CO and an adatom, a finer k-mesh than the energies' moved an energy of adsorption by up to 0.01 eV (0.5%), a wider cell (where the site was the same) by 0.01 eV (0.6%), and more held layers by 0.07 eV (3.3%), where the percentages are of those energies' mean size.", "method": "Plane-wave PAW DFT in our DFT code. rev-vdW-DF2 made the structures and vibrations, from starts that learned potentials proposed, and r²SCAN+rVV10, optB88-vdW and RPBE are single points on those structures. optB88-vdW is close kin to rev-vdW-DF2, so their agreement shows little. RPBE has no dispersion, so it binds large fragments too weakly, to the slab and to each other. A star marks what is adsorbed. Energies are electronic, with no zero-point energy unless they say so. PET-MAD ran with D3 dispersion. The slab is Ru100, with its lowest 50 atoms held, in a cell of 1.59 nm² by 27.5 Å, with a dipole correction. Its k-mesh is 2×2 shifted for structures and 3×3 shifted for energies, which are extrapolated from a Gaussian smearing of 0.2 eV. Each energy had a search for lower electronic states. rev-vdW-DF2's also tested for a magnet, and the other methods have spin only where it found one. In a bond or a structure the slab's atoms are marked (s) and the layer's (l), and z is from the slab's highest atom under the layer alone. Atoms count as bonded within 1.22 times the sum of their covalent radii plus 0.1 Å, and hollows of different stacking aren't told apart. Wavenumbers are with the slab held still, so by the reduced mass the stretch of a bond to one of its atoms is too low, by up to about half where that atom is much the lighter. The layer is held still too, so the stretch of a heavy atom's bond to one of its light atoms can be several times too low. The layer's copies are spectators, and whatever the equation names is added to them. Every structure has that same count, which stay whole on the slab but are arranged anew, and its energy is taken against the layer alone, as its own search arranged it, which needn't be the lowest way. What is added can squeeze the spectators into the rest of a small cell, which can cost more than on a wide face at this coverage. Only a metal atom that is added, bare or in a complex, may bond to spectators, and not if one of its ligands is their like. Any other bond to one counts as another species, and so as another step. Whether such a layer would form, or last at a process's temperature, isn't tested here. Each reactant and product is at its lowest found, in a cell of its own with the whole layer. But Ru(chd)(CO)3* was sought by landing the free molecule, so a lower form may lie behind a barrier. A path may pass through such a form, and the values still count from the given one.", "the_layer_alone_in_rev-vdW-DF2": {"copies_by_their_bonds": {"N to 3 Ru": 12}}, "search": "The learned potential PET-MAD began 64 scans, tried tops in 64 further arrangements of the spectators, and refined the lowest. DFT tried 2 of its lowest paths, and a lower one may exist. Moves between sites, of the spectators too, are taken to be faster than the step.", "known_errors": ["Against 15 barriers of small molecules on Ru, Rh, Ir and NiAl, derived from measurements (three are those of functionals that match molecular beams, one of them RPBE), the mean absolute error was 0.41 eV (46% of the mean size) in rev-vdW-DF2, 0.50 (55%) in r²SCAN+rVV10, 0.35 (39%) in optB88-vdW and 0.16 (18%) in RPBE. On average rev-vdW-DF2 put the 7 from the gas 0.56 eV (77%) too low, the 5 splittings on the surface 0.29 eV (31%) too low and the 3 recombinations 0.28 eV (22%) too high. In rev-vdW-DF2, 29 differences between them of over 0.2 eV (0.87 on average) were 58% off, and 86% had the right sign. So rev-vdW-DF2 missed our pass mark (0.2 eV and 25%, with differences under 50% off and 85% right in sign). RPBE met it. Trends between faces are barely tested. No measured case had a halogen, a precursor or a large ligand, or was on Mo or a silicide.", "In all 26 whole reactions that were checked against tabulated enthalpies (of metal halides, carbonyls and RuO₄), all four methods put the way from the gaseous precursor to the film too far uphill, by a mean 1.6 to 1.9 eV a molecule (47% to 57% of the mean size). Their spread doesn't show this error, and how it's shared among the steps is unknown.", "That check is of clean faces. Among spectators only two values were checked, water's binding among O on Ru and CO's barrier to burning among O on Rh (with 0.44 of a layer, against the measured 0.5), and the mean absolute error was 0.18 eV (20% of the mean size) in rev-vdW-DF2, 0.33 (37%) in r²SCAN+rVV10, 0.18 (21%) in optB88-vdW and 0.27 (30%) in RPBE. These are too few for a pass.", "A lower arrangement may exist. A fragment that is no step's reactant has seldom had such a start.", "It found one for 1 of the 2 that had none.", "In 14 random cases with no spin in the narrower cells, VASP's r²SCAN+rVV10 gave the saddles' heights over their two ends within 0.008 eV of this program's on average (1.0% of their mean size), and 0.04 eV at worst."], "outcome": "On the lowest proposed path DFT couldn't converge this step's saddle, so the barrier is only an estimate, which may be too high or too low. The top is no stationary point: DFT relaxed it with its reacting coordinates held where PET-MAD's path was highest, and with springs on any other bond within the adsorbate that was about to part. ", "entrance": "PET-MAD pressed the molecule through the layer onto the slab and lifted it off in several ways, and DFT relaxed only the highest point of the lowest one or two, with the height of its centre held and springs that keep its bonds from stretching far, which can raise it. A point whose layer then moved by over 0.8 Å is passed over, so the easiest way in may be lower. It lay 3.2 Å from the slab, and at -0.48 eV against the free molecule in rev-vdW-DF2. So no clear barrier over the gas was seen, but the potential may hide one further in.", "in_rev-vdW-DF2": {"apart": {"Ru(chd)(CO)3*": "Ru to 3 Ru; C to 3 Ru (×2); O to 1 Ru (×2); C to 1 Ru"}, "at_the_top": {"bonds_to_the_slab_Å": {"Ru1–Ru(s)": [2.53, 2.71, 2.95], "C16–Ru(s)": [2.0], "C18–Ru(s)": [2.02, 2.04, 2.46], "C20–Ru(s)": [2.08, 2.3, 2.41], "O21–Ru(s)": [2.31]}, "own_bonds_Å": {"C2–C4": 1.46, "C4–C6": 1.35, "C6–C8": 1.51, "C8–C11": 1.53, "C2–C14": 1.35, "C11–C14": 1.51, "Ru1–C16": 2.02, "C16–O17": 1.2, "Ru1–C18": 2.34, "Ru1–O19": 2.12, "C18–O19": 1.26, "Ru1–C20": 1.94, "C20–O21": 1.24}, "bader_charge_e": -1.28, "bader_charges_e": {"Ru1": 0.55, "C2": -0.04, "C4": -0.03, "C6": -0.05, "C8": 0.05, "C11": 0.06, "C14": -0.04, "C16": 0.63, "O17": -1.12, "C18": 0.41, "O19": -1.1, "C20": 0.46, "O21": -1.09}, "work_function_eV": {"the_layer_alone": 3.21, "with_it": 3.68}, "wavenumbers_cm-1": "15 27 36 51 61 74 87 91 100 147 173 187 194 207 250 254 284 305 330 350 363 375 425 448 459 474 509 557 566 646 729 743 845 917 937 945 962 981 1006 1054 1137 1149 1170 1229 1310 1315 1358 1370 1398 1411 1422 1455 1577 1641 1676 2861 2883 2968 2973 3045 3064 3069 3089", "to_the_nearest_spectators_Å": ["H15–H(l) 2.04", "H15–H(l) 2.60", "C20–N(l) 2.72"], "structure_Å": "Ru1 0.00 0.00 2.06; C2 1.74 2.82 4.06; H3 1.47 3.31 3.13; C4 0.69 2.65 5.06; H5 -0.23 3.22 4.96; C6 0.83 1.74 6.05; H7 0.02 1.56 6.76; C8 2.06 0.88 6.12; H9 1.89 -0.04 5.52; H10 2.25 0.54 7.15; C11 3.29 1.62 5.57; H12 4.13 0.92 5.44; H13 3.63 2.37 6.31; C14 2.97 2.32 4.28; H15 3.75 2.39 3.52; C16 -1.36 -1.48 1.87; O17 -1.86 -1.97 2.84; C18 2.25 -0.04 1.41; O19 2.04 -0.09 2.65; C20 -0.78 1.71 1.56; O21 -0.80 2.81 2.13; Ru(s) -0.81 -1.50 -0.05; Ru(s) -2.02 0.89 0.11; Ru(s) 0.66 0.93 -0.20; Ru(s) 1.97 -1.41 -0.07; Ru(s) 3.28 0.84 -0.09; Ru(s) -0.68 3.25 -0.13; H(l) 3.32 3.91 2.22; H(l) 6.06 2.41 2.34; N(l) -3.49 1.65 1.21"}}, "notes": ["The clean face's top is no saddle.", "In RPBE the reactant lies above the free molecule at this structure, so barriers and rates from that state mean little there."], "run_times": ["a search for a fragment's layers with the learned potential PET-MAD (162 atoms): 2,599 s on 16 vCPUs (AMD EPYC).", "anneals by molecular dynamics, and relaxations with a learned potential, and not DFT (124 atoms): 93 s on one shared H100.", "relaxations with a learned potential, and not DFT (124 atoms): 1 s on one shared H100.", "rev-vdW-DF2 relaxation of a slab in our DFT code, 4 runs (124 atoms): 105 to 121 s each on 16 vCPUs (AMD EPYC).", "rev-vdW-DF2 single point on a slab in our DFT code, with a search for lower electronic states, 3 runs (124 atoms): 66 to 900 s each on 16 vCPUs (AMD EPYC).", "a search for a fragment's poses with the learned potential PET-MAD (121 atoms): 662 s on 16 vCPUs (AMD EPYC).", "a search for a step's saddles with the learned potential PET-MAD, 2 runs (121 to 145 atoms): 5,382 to 6,926 s each on 16 vCPUs (AMD EPYC).", "a search for a fragment's poses among spectators with the learned potential PET-MAD (145 atoms): 1,138 s on 16 vCPUs (AMD EPYC).", "rev-vdW-DF2 search for a saddle and its ends in our DFT code, with the learned potential PET-MAD choosing the steps (145 atoms): 6,430 s on 16 vCPUs (AMD EPYC).", "r²SCAN+rVV10 single point on a slab in our DFT code, with a search for lower electronic states, 2 runs (124 to 145 atoms): 358 to 554 s each on 16 vCPUs (AMD EPYC).", "optB88-vdW single point on a slab in our DFT code, with a search for lower electronic states, 2 runs (124 to 145 atoms): 111 to 302 s each on 16 vCPUs (AMD EPYC, Intel Xeon).", "RPBE single point on a slab in our DFT code, with a search for lower electronic states, 2 runs (124 to 145 atoms): 78 to 122 s each on 16 vCPUs (AMD EPYC).", "a run of our DFT code that needed more memory (145 atoms): 519 s on 16 vCPUs (AMD EPYC).", "rev-vdW-DF2 single point on a slab in our DFT code, with a search for lower electronic states (145 atoms): 1,447 s on 32 vCPUs (Intel Xeon).", "rev-vdW-DF2 force constants of an adsorbate by finite differences in our DFT code, 4 runs (145 atoms): 1,132 to 4,269 s each on 16 vCPUs (AMD EPYC, Intel Xeon)."]}